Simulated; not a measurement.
{"formula": "Sr2Pd3Ga4Sn", "space_group": "P-4m2", "property": "relaxed structure and formation energy", "method": {"name": "r²SCAN", "program": "dft", "known_error": "On alloys and other crystals with few anions or none in our tests, it missed measured formation enthalpies by 0.05 eV per atom and volumes by 1.5% on average. Its competing phases and elements may have used any of our builds. Put on one zero, their energies agreed within 0.13 meV per atom in nine of ten, but about one magnetic run in fifty ended in another state."}, "notes": ["A learned potential took the relaxation's first steps, and DFT finished it. No distortion of lower symmetry was looked for, except any that an order of spins or orbitals brings, so the crystal may be unstable against one.", "The values with spin–orbit coupling rest on a further run, with no atom moved. All the others leave it out.", "The hull is built from a list of measured and predicted phases of these elements, in the same method. Most of those were relaxed by a learned potential and then loosely by DFT, which in a few left the potential's cell as it was.", "In our tests the cohesive energies of 22 transition metals missed by 0.4 eV per atom on average, and a compound carries its elements' errors in proportion.", "The states at the Fermi level are averaged over about 0.1 eV.", "A label such as Pd1 counts that element's sites, in the structure's order.", "Our list of phases has no other structure of this formula, so none was compared.", "r²SCAN puts grey tin, the reference for Sn, about 0.1 eV per atom too far below white tin, the metal (against the real difference in Mehl et al., arXiv:2010.07168). So a metal's formation energy can be about 0.1 eV too high for each Sn atom, as our fit to measured intermetallics also finds, with a wide scatter. That changes its energy above the hull only where elemental Sn is a competing phase."], "structure": {"cell": {"a": 4.371, "c": 10.913}, "sites": [["Sr", "2g", 0, 0.5, 0.2582], ["Pd", "1a", 0, 0, 0], ["Pd", "2g", 0, 0.5, 0.6203], ["Ga", "1c", 0.5, 0.5, 0.5], ["Ga", "1d", 0, 0, 0.5], ["Ga", "2g", 0, 0.5, 0.8517], ["Sn", "1b", 0.5, 0.5, 0]], "relaxed_in": "r²SCAN", "before_relaxation": {"source": "a calculated one from the Alexandria database", "space_group": "P-4m2", "cell": {"a": 4.392, "c": 11.081}, "sites": [["Sr", "2g", 0, 0.5, 0.2579], ["Pd", "1a", 0, 0, 0], ["Pd", "2g", 0, 0.5, 0.6219], ["Ga", "1c", 0.5, 0.5, 0.5], ["Ga", "1d", 0, 0, 0.5], ["Ga", "2g", 0, 0.5, 0.8515], ["Sn", "1b", 0.5, 0.5, 0]]}}, "values": {"formation_energy_eV_per_atom": -0.671, "energy_above_hull_meV_per_atom": 45, "cohesive_energy_eV_per_atom": 3.72, "band_gap_eV": 0.0, "states_at_fermi_level_per_eV_per_atom": 0.49, "unenhanced_sommerfeld_coefficient_mJ_per_K2_per_mol_of_atoms": 1.15, "density_g_per_cm3": 7.11, "volume_Å3_per_atom": 20.85, "magnetic_order": "none", "formation_energy_with_spin_orbit_eV_per_atom": -0.669, "band_gap_with_spin_orbit_eV": 0.0, "states_at_fermi_level_with_spin_orbit_per_eV_per_atom": 0.49, "dimensions_of_bonding": 3, "is_polar": false, "nearest_neighbours_Å": {"Pd–Ga": 2.53, "Ga–Sn": 2.72, "Sr–Ga": 3.32}, "neighbours": {"Sr": "8 Ga (4 at 3.32 and 4 at 3.43 Å), 6 Pd (4 at 3.36 and 2 at 3.57 Å) and 2 Sn at 3.57 Å", "Pd1": "4 Ga at 2.72 Å, 4 Sn at 3.09 Å and 4 Sr at 3.57 Å [distorted cuboctahedron]", "Pd2": "5 Ga (1 at 2.53 and 4 at 2.55 Å) and 4 Sr at 3.36 Å", "Ga1 and Ga2": "4 Pd at 2.55 Å, 4 Ga at 3.09 Å and 4 Sr at 3.43 Å", "Ga3": "3 Pd (1 at 2.53 and 2 at 2.72 Å), 2 Sn at 2.72 Å and 4 Sr at 3.32 Å", "Sn": "4 Ga at 2.72 Å, 4 Pd at 3.09 Å and 4 Sr at 3.57 Å [distorted cuboctahedron]"}, "lowest_mixture_of_other_formulas": [{"formula": "SrPdGa3", "space_group": "Cmcm", "share_of_atoms": 0.5, "formation_energy_eV_per_atom": -0.659, "structure_is_from": "the Materials Project"}, {"formula": "SrPd3Ga2", "space_group": "P6/mmm", "share_of_atoms": 0.3, "formation_energy_eV_per_atom": -0.812, "structure_is_from": "OQMD"}, {"formula": "SrPdSn2", "space_group": "Cmcm", "share_of_atoms": 0.2, "formation_energy_eV_per_atom": -0.716, "structure_is_by_analogy": true}], "energy_above_that_mixture_meV_per_atom": 45}, "notes_on_the_results": {"notes": ["The formation energy is relative to fcc Sr (ferromagnetic in r²SCAN, unlike the real metal; the moments lower that metal by about 8 meV per Sr atom), fcc Pd (ferromagnetic in r²SCAN, unlike the real metal; the moments lower that metal by about 10 meV per Pd atom), α-Ga and grey Sn.", "No lower state came from starting with parallel or opposed spins."]}, "run_times": {"relaxation_and_ground_state": ["The learned potential PET-MAD, first guess at the structure, which DFT may not use (10 atoms): 9 s on 4 vCPUs (AMD EPYC).", "r²SCAN single point, 10 runs: from 10 s (10 atoms, 144 k-points, light settings) to 37 s (20 atoms, 72 k-points, spin-polarised, light settings) on 4 vCPUs (AMD EPYC), summing to 3.8 min.", "r²SCAN single point (20 atoms, 72 k-points, spin-polarised, light settings): 20 s on 16 vCPUs (AMD EPYC).", "r²SCAN relaxation, 2 runs (10 atoms): 12 s (196 k-points, 5 steps) and 16 s (432 k-points, 4 steps) on 16 vCPUs (AMD EPYC).", "r²SCAN single point with band energies (10 atoms, 256 k-points, bands at 121 k-points): 14 s on 16 vCPUs (AMD EPYC).", "r²SCAN single point with density of states (10 atoms, 147 k-points, 1,176-point k-mesh for the density of states): 14 s on 16 vCPUs (AMD EPYC).", "r²SCAN+SOC single point with density of states (10 atoms, 147 k-points, 1,176-point k-mesh for the density of states): 41 s on 16 vCPUs (AMD EPYC).", "Together these used 47 vCPU-minutes."]}}